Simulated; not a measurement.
{"formula": "Na2ZnO2", "space_group": "P2_1/c", "property": "orbital make-up of the electronic states", "method": {"name": "r²SCAN, with Löwdin's projections of the states", "program": "our DFT code", "known_error": "In our tests on 61 crystals, our DFT code and VASP agreed within 0.05 eV on a centre and 1 point on a share nine times in ten, but another choice of orbitals often changes a share by 10 to 60% of itself, and typically moves a centre by 0.1 eV, or by 0.3 for an early metal's d and 0.7 for a metal's p."}, "notes": ["Our DFT code projects the states on free atoms' orbitals, made orthogonal by Löwdin's method, and our own script averages over energy, so counts and shares are approximate.", "A shell's centre is the mean energy of the middle 80% of its filled states, over all its element's atoms, and its marks are the means around their 10% and 90% points. Its count includes its share of the bonds, so a formally empty shell has one too.", "What a shell has below the lowest energy that is counted, as in the 2s bands of N, O and F, is left out, so its count can be short.", "In our tests against measurement (in arXiv:1505.05245 and arXiv:2007.11150), r²SCAN put the d states of Zn and Cd 1.6 to 3.2 eV too high.", "Energies are from the valence-band top, and states are counted down to −12 eV, or −17 for Zn 3d. A shell may have gaps between its marks, so its centre is a mean and needn't be a level. Weight in a distant band can pull a mark far out, and the centre too.", "The shares of the highest filled and the lowest empty state are means over any states that are degenerate with them. Those within 0.3 eV can differ, since a flatter band nearby can outweigh that state.", "The remaining notes are on the crystal's structure and ground state.", "The gap of an oxide of Zn, Cd, In or tetravalent Sn in r²SCAN is often half the real one."], "caution": "Some of these results are doubtful; see the notes after them.", "values": {"filled_shells": {"Zn 3d": {"electrons_per_atom": 9.9, "centre_eV": -4.71, "lower_mark_eV": -5.5, "upper_mark_eV": -2.4}, "O 2p": {"electrons_per_atom": 5.4, "centre_eV": -1.7, "lower_mark_eV": -4.8, "upper_mark_eV": -0.4}}, "shares_within_0.3_eV_of_the_valence_band_top_percent": {"O 2p": 83, "Zn 3d": 14, "the rest": 2}, "shares_within_0.3_eV_of_the_conduction_band_bottom_percent": {"O 2p": 9, "Zn 3d": 1, "the rest": 90}, "shares_of_the_highest_filled_state_percent": {"O 2p": 83, "Zn 3d": 15, "the rest": 2}, "shares_of_the_lowest_empty_state_percent": {"O 2p": 4, "Zn 3d": 1, "the rest": 95}}, "structure": {"cell": {"a": 7.701, "b": 5.951, "c": 5.67, "beta": 95.09}, "sites": [["Na", "4e", 0.0271, 0.2422, 0.0082], ["Na", "4e", 0.3256, 0.6472, 0.9333], ["Zn", "4e", 0.3647, 0.108, 0.8566], ["O", "4e", 0.1489, 0.5345, 0.2529], ["O", "4e", 0.4395, 0.1208, 0.2017]], "relaxed_in": "r²SCAN", "starting_structure": "a calculated one from the Materials Project"}, "ground_state": {"method": "r²SCAN", "program": "our DFT code", "energy_above_hull_meV_per_atom": 0, "magnetic_order": "none"}, "notes_on_the_results": {"notes": ["The rest of the states lies in shells that aren't named, such as most elements' outer s, or in no orbital, as between the atoms. At the conduction-band bottom it is so large that the named shells are a poor description. Most metals' empty p shells aren't projected on, so their neighbours' counts and shares take in part of that weight.", "The remaining notes are on the crystal's structure and ground state.", "Learned potentials relaxed some other structures of this formula and put them higher, and DFT didn't calculate them, so one may still be lower."]}, "run_times": {"this_property": ["Our DFT code, r²SCAN single point with density of states (20 atoms, 100 k-points, 800-point k-mesh for the density of states): 45 s on 16 vCPUs (AMD EPYC)."]}}